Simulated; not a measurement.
{"material": "amorphous Al₅₆B₂₂Y₂₂ oxide", "family": "silicate glasses and oxynitrides", "design": {"base": "Al", "second": "Y", "second_percent": 22, "third": "B", "third_percent": 22, "fourth": null, "fourth_percent": 0, "nitrogen": 0}, "nominal_atomic_percent": {"Al": 22.4, "B": 8.8, "O": 60.0, "Y": 8.8}, "method": "One cell of this glass, which learned potentials quenched from the melt and DFT then relaxed. One cell's values scatter about the glass's. Springs kept the hot anions from pairing. So fast a quench leaves more disorder than a real glass has, and the composition may really crystallise or unmix. VASP then calculated the cells in r²SCAN+rVV10 at one k-point, without spin. A learned potential proposes how the ions follow a strain or a field, and directions in which it slides are pinned. That can leave one cell's modulus a fifth too high. The moduli are Voigt's averages, an upper bound. Neighbours are counted within 1.32 times the cation's usual distance to its three nearest anions, and their means are over the cations. The mean bond length averages each kind of bond's median. The formation energy is from the elements' crystals and molecules, with no correction. The electrons' responses are plain r²SCAN's. The spectrum is of independent electrons on a finer mesh, with the empty bands raised by HSE06's shift. Tauc's line is fitted where α is 30,000 to 200,000 per cm, and no gap is given where it ends well below the cells' lowest transitions. The index is at 633 nm, from ε∞ in a finite field, with that spectrum's dispersion.", "check_against_measurements": {"summary": "Against measurements on dense films and bulk glasses of oxides and oxynitrides, this method's mean error, and its root-mean-square error in a change, were: density 1% low and 5% (45 cases); Young's modulus 18% low and 21% (29 cases); index 1% high and 3% (34 cases); dielectric constant κ 3% low and 37% (76 cases); Tauc gap 13% low and 23% (31 cases, and 1 with no value). Over amorphous materials of all sorts, they were 1% high and 2% for 50 bond lengths, and 1% high and 13% for 53 coordination numbers. No formation energy or thermal conductivity was compared.", "properties": {"density": {"bar": "met", "least_change_taken_as_resolved": "12%"}, "Young's modulus": {"bar": "missed, with an error in a change of 21% (23% among films), against a bar of 11% and 64% for predicting no change", "least_change_taken_as_resolved": "26%"}, "refractive index": {"bar": "missed, with an error in a change of 4.1% among films, against a bar of 3.5% and 19% for predicting no change", "least_change_taken_as_resolved": "7%"}, "dielectric constant κ": {"bar": "missed, with an error in a change of 37% (45% among films), against a bar of 15% and 90% for predicting no change", "least_change_taken_as_resolved": "57%"}, "Tauc gap": {"bar": "missed, with an error in a change of 23%, against a bar of 9% and 39% for predicting no change", "least_change_taken_as_resolved": "26%"}, "mean bond length": {"bar": "missed, with an error in a change of 2.7% among films, against a bar of 2% and 22% for predicting no change", "least_change_taken_as_resolved": "4%"}, "mean coordination number": {"bar": "missed, with an error in a change of 13% (15% among films), against a bar of 10% and 69% for predicting no change", "least_change_taken_as_resolved": "17%"}}}, "atoms_in_the_cell": {"Al": 22, "B": 9, "O": 60, "Y": 9}, "density_g_per_cm3": 3.571, "mean_coordination": 4.75, "mean_bond_length_angstrom": 1.914, "formation_energy_ev_per_atom": -3.251, "failures": ["It gave no elastic constants. They came out unstable, which this method's noise can cause."], "structure_from_the_learned_potential": {"cubic_cell_side_angstrom": 10.461, "positions_angstrom": {"Al": [[9.354, 1.326, 6.908], [6.388, 1.322, 8.222], [3.366, 0.058, 4.378], [1.599, 6.304, 3.31], [2.288, 4.507, 5.929], [5.08, 5.958, 6.542], [8.372, 6.204, 7.905], [7.459, 3.808, 2.729], [0.509, 6.625, 6.225], [10.338, 8.845, 4.566], [0.474, 1.365, 4.225], [9.581, 5.438, 1.736], [4.802, 7.269, 3.474], [5.219, 9.18, 6.556], [7.631, 9.762, 5.674], [8.214, 9.449, 8.483], [0.873, 9.02, 1.992], [0.793, 5.17, 8.754], [10.086, 7.694, 10.229], [7.187, 7.428, 1.191], [7.266, 3.722, 6.967], [3.967, 9.414, 10.22]], "B": [[2.95, 0.976, 9.868], [5.952, 4.924, 0.539], [2.271, 3.115, 3.186], [3.452, 9.119, 2.43], [0.987, 2.671, 7.796], [4.292, 7.112, 8.447], [6.715, 10.247, 0.151], [9.98, 10.46, 10.436], [8.194, 2.123, 4.588]], "O": [[6.428, 7.401, 2.783], [8.376, 2.317, 3.139], [0.517, 1.368, 7.576], [3.808, 10.054, 6.077], [7.51, 3.224, 5.217], [7.794, 7.789, 8.382], [7.542, 0.785, 4.714], [10.027, 9.961, 1.262], [5.667, 2.278, 9.536], [2.936, 3.331, 2.025], [5.787, 3.59, 3.104], [10.27, 10.332, 3.641], [7.422, 9.131, 0.839], [10.051, 6.436, 8.975], [8.039, 2.139, 7.692], [3.995, 4.585, 6.349], [4.684, 4.433, 0.327], [6.358, 8.588, 5.413], [1.169, 7.908, 0.62], [3.659, 7.775, 9.424], [1.809, 0.637, 5.09], [6.956, 4.016, 0.936], [3.289, 6.506, 2.839], [6.799, 5.502, 6.61], [3.892, 8.524, 1.311], [6.133, 6.26, 0.416], [3.547, 0.634, 0.575], [9.607, 1.973, 5.276], [2.844, 10.329, 9.017], [5.589, 9.791, 9.898], [1.333, 5.721, 4.919], [1.563, 5.698, 7.282], [0.772, 8.382, 6.033], [9.26, 6.33, 6.319], [9.828, 9.394, 9.472], [8.615, 8.658, 4.534], [9.584, 4.019, 0.711], [10.092, 1.323, 10.257], [4.339, 1.29, 3.675], [1.036, 2.473, 3.009], [4.631, 5.808, 8.45], [4.578, 7.673, 7.208], [0.648, 7.837, 3.329], [4.11, 8.947, 3.637], [5.685, 2.72, 7.097], [2.012, 4.893, 9.949], [5.214, 6.323, 4.831], [0.853, 5.384, 2.054], [8.941, 10.07, 6.914], [8.951, 6.966, 0.992], [8.011, 4.53, 8.457], [7.598, 0.366, 9.467], [2.556, 2.23, 9.577], [2.324, 9.872, 2.573], [2.69, 3.514, 4.423], [6.671, 0.854, 1.192], [2.059, 3.108, 7.083], [6.399, 10.289, 7.234], [8.416, 5.251, 3.072], [0.198, 3.496, 8.555]], "Y": [[7.504, 6.654, 4.709], [3.212, 6.269, 0.63], [4.95, 2.955, 4.913], [8.278, 2.847, 9.916], [8.142, 0.01, 2.61], [1.845, 10.086, 7.044], [4.937, 2.296, 1.427], [1.11, 3.138, 0.692], [4.109, 3.627, 8.594]]}}, "structure_relaxed_by_dft": {"cubic_cell_side_angstrom": 10.445, "positions_angstrom": {"Al": [[9.329, 1.309, 6.888], [6.364, 1.335, 8.201], [3.362, 0.079, 4.372], [1.595, 6.313, 3.334], [2.267, 4.5, 5.922], [5.074, 5.957, 6.538], [8.322, 6.2, 7.886], [7.465, 3.8, 2.699], [0.497, 6.614, 6.239], [10.303, 8.833, 4.564], [0.473, 1.375, 4.217], [9.61, 5.442, 1.732], [4.816, 7.263, 3.481], [5.195, 9.165, 6.563], [7.599, 9.742, 5.663], [8.191, 9.434, 8.475], [0.873, 9.032, 2.009], [0.773, 5.153, 8.75], [10.087, 7.698, 10.219], [7.207, 7.42, 1.181], [7.256, 3.722, 6.954], [3.955, 9.366, 10.218]], "B": [[2.94, 0.946, 9.84], [5.973, 4.916, 0.514], [2.271, 3.125, 3.17], [3.471, 9.105, 2.447], [0.971, 2.652, 7.779], [4.294, 7.08, 8.459], [6.699, 10.235, 0.149], [9.963, 10.442, 10.423], [8.181, 2.128, 4.581]], "O": [[6.429, 7.375, 2.764], [8.361, 2.304, 3.123], [0.501, 1.346, 7.569], [3.796, 10.047, 6.066], [7.504, 3.241, 5.203], [7.755, 7.78, 8.379], [7.524, 0.789, 4.719], [10.005, 9.946, 1.266], [5.595, 2.255, 9.516], [2.937, 3.334, 2.002], [5.787, 3.621, 3.083], [10.269, 10.318, 3.634], [7.426, 9.119, 0.823], [10.039, 6.44, 8.97], [8.02, 2.133, 7.665], [3.97, 4.595, 6.346], [4.685, 4.459, 0.333], [6.341, 8.548, 5.433], [1.188, 7.937, 0.619], [3.652, 7.715, 9.451], [1.806, 0.658, 5.091], [6.954, 3.968, 0.912], [3.28, 6.52, 2.885], [6.797, 5.506, 6.619], [3.895, 8.495, 1.33], [6.23, 6.233, 0.364], [3.516, 0.613, 0.578], [9.59, 1.973, 5.266], [2.853, 10.274, 8.992], [5.572, 9.767, 9.886], [1.298, 5.706, 4.923], [1.553, 5.682, 7.284], [0.762, 8.368, 6.025], [9.235, 6.328, 6.317], [9.806, 9.382, 9.456], [8.581, 8.654, 4.501], [9.609, 4.035, 0.692], [10.085, 1.322, 10.249], [4.329, 1.32, 3.664], [1.032, 2.475, 2.995], [4.675, 5.788, 8.433], [4.543, 7.663, 7.212], [0.634, 7.832, 3.326], [4.152, 8.952, 3.646], [5.673, 2.735, 7.083], [2.023, 4.843, 9.908], [5.226, 6.286, 4.821], [0.905, 5.412, 2.031], [8.914, 10.042, 6.898], [8.978, 6.973, 1.008], [8.009, 4.521, 8.443], [7.579, 0.38, 9.445], [2.532, 2.194, 9.53], [2.335, 9.851, 2.616], [2.682, 3.534, 4.406], [6.65, 0.847, 1.196], [2.035, 3.093, 7.054], [6.377, 10.292, 7.21], [8.436, 5.232, 3.049], [0.176, 3.48, 8.539]], "Y": [[7.503, 6.626, 4.693], [3.12, 6.237, 0.684], [4.945, 2.994, 4.897], [8.307, 2.852, 9.88], [8.118, 0.006, 2.613], [1.836, 10.064, 7.031], [4.934, 2.303, 1.422], [1.116, 3.089, 0.678], [4.076, 3.634, 8.593]]}}, "run_times": ["melt and quench on the learned potential PET-MAD-S 1.6, 6 runs (100 atoms): 3,457 to 5,034 s each on 4 vCPUs (Intel Xeon).", "r²SCAN+rVV10 relaxation in VASP, 6 runs (100 atoms): 209 to 569 s each on 16 vCPUs (AMD EPYC, Intel Xeon).", "r²SCAN response to a field in VASP, 4 runs (100 atoms): 578 to 1,322 s each on 16 vCPUs (AMD EPYC, Intel Xeon).", "r²SCAN+rVV10 force constants in VASP, 4 runs (100 atoms): 313 to 445 s each on 16 vCPUs (AMD EPYC, Intel Xeon).", "r²SCAN+rVV10 elastic constants in VASP, 5 runs (100 atoms): 629 to 952 s each on 16 vCPUs (AMD EPYC, Intel Xeon).", "HSE06 levels in VASP, 4 runs (100 atoms): 170 to 250 s each on 16 vCPUs (AMD EPYC).", "r²SCAN optical spectrum in VASP, 4 runs (100 atoms): 518 to 638 s each on 16 vCPUs (AMD EPYC).", "r²SCAN+rVV10 elastic constants in VASP, with no result: 555 s on 16 vCPUs (AMD EPYC)."]}